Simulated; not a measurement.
{"formula": "K3MoO4F", "space_group": "Pnma", "property": "relaxed structure and formation energy", "method": {"name": "r²SCAN", "program": "dft", "known_error": "On oxides and halides in our tests, it missed measured formation enthalpies by 0.07 eV per atom and volumes by 1% on average. Its competing phases and elements may have used any of our builds. Put on one zero, their energies agreed within 0.13 meV per atom in nine of ten, but about one magnetic run in fifty ended in another state."}, "notes": ["A learned potential took the relaxation's first steps, and DFT finished it. No distortion of lower symmetry was looked for, except any that an order of spins or orbitals brings, so the crystal may be unstable against one.", "The hull is built from a list of measured and predicted phases of these elements, in the same method. Most of those were relaxed by a learned potential and then loosely by DFT, which in a few left the potential's cell as it was.", "In our tests the cohesive energies of 22 transition metals missed by 0.4 eV per atom on average, and a compound carries its elements' errors in proportion.", "A label such as K1 counts that element's sites, in the structure's order.", "The formation energy is relative to bcc K, bcc Mo, O₂ molecules and F₂ molecules.", "Our list of phases has no other structure of this formula, so none was compared.", "In a wide-gap oxide of Ti, V, Nb, Ta, Mo or W, the gap in r²SCAN is typically 0 to 15% below the measured edge of absorption, by our tests."], "structure": {"cell": {"a": 6.08, "b": 8.205, "c": 14.184}, "sites": [["K", "4c", 0.2351, 0.25, 0.1], ["K", "8d", 0.2361, 0.5252, 0.8249], ["Mo", "4c", 0.1994, 0.25, 0.5837], ["O", "4c", 0.2957, 0.25, 0.4659], ["O", "4c", 0.4077, 0.25, 0.9173], ["O", "8d", 0.2071, 0.5733, 0.1431], ["F", "4c", 0.0032, 0.25, 0.2583]], "relaxed_in": "r²SCAN", "before_relaxation": {"source": "a guess, made by putting other elements into another crystal's structure, and relaxing or resizing it with learned potentials", "space_group": "Pnma", "cell": {"a": 6.15, "b": 8.188, "c": 14.143}, "sites": [["K", "4c", 0.2337, 0.25, 0.0997], ["K", "8d", 0.2367, 0.5251, 0.8254], ["Mo", "4c", 0.202, 0.25, 0.584], ["O", "4c", 0.3018, 0.25, 0.4666], ["O", "4c", 0.4133, 0.25, 0.9182], ["O", "8d", 0.206, 0.5733, 0.1439], ["F", "4c", 0.0018, 0.25, 0.2593]]}}, "values": {"formation_energy_eV_per_atom": -2.43, "energy_above_hull_meV_per_atom": 0, "cohesive_energy_eV_per_atom": 4.7, "band_gap_eV": 5.15, "gap_is_direct": false, "least_direct_gap_eV": 5.22, "density_g_per_cm3": 2.78, "volume_Å3_per_atom": 19.66, "magnetic_order": "none", "dimensions_of_bonding": 3, "is_polar": false, "nearest_neighbours_Å": {"Mo–O": 1.77, "K–F": 2.59}, "neighbours": {"K1 and K2": "2 F at 2.59 to 2.65 Å and 4 O at 2.73 to 2.85 Å [1 more O at 3.51 to 3.53 Å]", "Mo": "4 O at 1.77 Å [MoO₄ tetrahedron]", "O1, O2 and O3": "1 Mo at 1.77 Å and 3 K at 2.73 to 2.85 Å", "F": "6 K at 2.59 to 2.65 Å"}, "shortest_distances_of_other_pairs_Å": {"K–K": 3.57, "K–Mo": 3.84}, "lowest_mixture_of_other_formulas": [{"formula": "K2MoO4", "space_group": "C2/m", "share_of_atoms": 0.778, "formation_energy_eV_per_atom": -2.282, "structure_is_from": "the Materials Project"}, {"formula": "KF", "space_group": "Fm-3m", "share_of_atoms": 0.222, "formation_energy_eV_per_atom": -2.929, "structure_is_from": "the Materials Project"}], "energy_above_that_mixture_meV_per_atom": -4}, "notes_on_the_results": {"notes": ["The relaxed crystal is itself among the listed phases, one built by analogy with a form of Na₃MoO₄F.", "No moments survive from a start with parallel spins.", "The band gap is indirect, from Γ to the zone-boundary point k = (0.5, 0, 0). The least direct gap lies at a point near k = (0.4, 0, 0). Here k is in the reciprocal axes of the conventional cell."]}, "run_times": {"relaxation_and_ground_state": ["The learned potential PET-MAD, first guess at the structure, which DFT may not use (36 atoms): 13 s on 4 vCPUs (AMD EPYC).", "r²SCAN single point, 2 runs (36 atoms): 19 s (18 k-points, spin-polarised) and 24 s (60 k-points) on 16 vCPUs (Intel Xeon).", "r²SCAN relaxation (36 atoms, 18 k-points, 4 steps): 17 s on 16 vCPUs (Intel Xeon).", "r²SCAN single point with band energies, 2 runs (36 atoms, 18 k-points): 22 s (bands at 28 k-points) and 81 s (bands at 81 k-points) on 16 vCPUs (Intel Xeon).", "Together these used 44 vCPU-minutes."]}}